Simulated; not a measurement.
{"formula": "K2MnCl4F2", "space_group": "C2/m", "property": "refractive index and optical absorption", "method": {"name": "r²SCAN+U by independent particles, moved to HSE06's gap, without excitons, local fields, phonons or spin–orbit coupling", "program": "dft", "known_error": "We have no test on magnets, and in our tests on 54 other crystals with direct gaps over 1.2 eV, it missed the refractive index measured below the gap by 3% on average."}, "notes": ["In a magnet one shift for all transitions is crude, and those within an ion's own shell, which colour many such crystals, are missing.", "The onsets share the error of HSE06's gap. In our tests on 44 magnetic insulators of 3d metals, HSE06 missed the measured gap, mostly an edge of absorption, by 0.7 eV on average, and was usually too wide.", "The remaining notes are on the crystal's structure and ground state.", "In our tests on five chlorides and bromides, the gap in r²SCAN with a U was up to 1.5 eV too narrow. We have tested no fluoride, whose gap may be several eV too narrow.", "r²SCAN+U can choose the wrong magnetic order, or give one to a crystal that really has none."], "values": {"refractive_index_at_long_wavelengths": 1.83, "electronic_permittivity": 3.34, "refractive_index_at_589_nm": 1.97, "refractive_index_at_589_nm_by_polarisation": {"nearly perpendicular to the bc plane": 1.67, "at 7° from c": 2.09, "along b": 2.11}, "birefringence_at_long_wavelengths": 0.272, "birefringence_at_589_nm": 0.435, "abbe_number": null, "onset_of_direct_absorption_at_1_per_μm_eV": 2.44, "onset_above_band_gap_eV": 0.18, "onset_of_direct_absorption_at_10_per_μm_eV": 2.8, "direct_absorption_at_589_nm_per_μm": 0, "efficiency_of_an_ideal_solar_cell_0.5_μm_thick_by_direct_absorption_percent": 12.7}, "structure": {"cell": {"a": 11.303, "b": 6.782, "c": 6.779, "beta": 127.73}, "sites": [["K", "4i", 0.2497, 0, 0.7048], ["Mn", "2a", 0, 0, 0], ["Cl", "8j", 0.0306, 0.2389, 0.7947], ["F", "4i", 0.1982, 0, 0.2543]], "relaxed_in": "r²SCAN+U (U = 1.7 eV on Mn)", "starting_structure": "a calculated one from the Alexandria database"}, "ground_state": {"method": "r²SCAN+U", "program": "dft", "energy_above_hull_meV_per_atom": 21, "magnetic_order": "antiferromagnetic"}, "notes_on_the_results": {"notes": ["Every transition is moved up by 0.89 eV, which makes the least direct gap 2.27 eV, as in HSE06. That is also its band gap, to within 0.02 eV.", "The transition across r²SCAN+U's least direct gap is forbidden or nearly so: its Kane energy 2|p|²/m is under 0.01 eV. No transition at that point up to 3.0 eV higher has a mean Kane energy of 1 eV.", "Some polarisation reaches 1 per μm at 2.37 eV, and at 3.81 eV all of them do, a spread of 1.44 eV. The first polarisation lies along b and the last nearly perpendicular to the bc plane, 90° apart.", "Up to 9 eV, the mean ε₂, smoothed by 0.1 eV, has 7 peaks, of which the lowest in energy and the most prominent are 2.3 at 2.9 eV, 2.9 at 4.0 eV, 2.8 at 5.7 eV and 1.6 at 7.4 eV.", "The mean index rises by 0.1978 from 656 to 486 nm, for an Abbe number of 4.9, which doesn't count, since the crystal absorbs at or near those wavelengths.", "Sunlight (AM1.5G) offers 9.7 mA/cm² above the band gap of 2.26 eV, of which a film 500 nm thick on a mirror, with no reflection at its front, absorbs 7.1. With only the radiative loss of a perfect absorber with that gap, a film's efficiency would be 12.7%."]}, "run_times": {"this_property": ["HSE06 single point with band energies (18 atoms, 24 k-points, bands at 7 k-points, spin-polarised): 55 s on 16 vCPUs (Intel Xeon).", "r²SCAN+U single point with independent-particle optics (18 atoms, 96 k-points, 24-point k-mesh for the optics, 162 bands, k·p interpolation between the k-points, spin-polarised): 1.9 min on 16 vCPUs (Intel Xeon).", "r²SCAN+U single point with independent-particle optics (18 atoms, 96 k-points, 1 k-point for the optics, 37 empty bands, spin-polarised): 50 s on 16 vCPUs (Intel Xeon).", "Together these used 58 vCPU-minutes."]}}